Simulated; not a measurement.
{"fragment": "COOH", "formula": "CHO2", "covered_by": "N(CH3)2*, 3 in the cell, or 2.7 a nm²", "face": "Mo(110)", "about": "Part of a network of reactions for the thermal atomic layer deposition of Mo on itself. The slab was cut from the crystal at rev-vdW-DF2's lattice (a = 3.149 Å), and is 6.7 Å thick, with its lowest 50% of atoms held. In rev-vdW-DF2's tests of this slab with Cl, CO and an adatom, a finer k-mesh than the energies' moved an energy of adsorption by up to 0.03 eV (1.5%), a wider cell (where the site was the same) by 0.02 eV (0.8%), and more held layers by 0.02 eV (0.9%), where the percentages are of those energies' mean size. ", "method": "Plane-wave PAW DFT in our DFT code. rev-vdW-DF2 made the structures and vibrations, from starts that learned potentials proposed, and r²SCAN+rVV10, optB88-vdW and RPBE are single points on those structures. optB88-vdW is close kin to rev-vdW-DF2, so their agreement shows little. RPBE has no dispersion, so it binds large fragments too weakly, to the slab and to each other. A star marks what is adsorbed. Energies are electronic, with no zero-point energy unless they say so. PET-MAD ran with D3 dispersion. The slab is Mo64, with its lowest 32 atoms held, in a cell of 1.12 nm² by 22.5 Å, with a dipole correction. Its k-mesh is 2×2 shifted for structures and 3×3 for energies, which are extrapolated from a Gaussian smearing of 0.2 eV. Each energy had a search for lower electronic states. rev-vdW-DF2's also tested for a magnet, and the other methods have spin only where it found one. In a bond or a structure the slab's atoms are marked (s) and the layer's (l), and z is from the slab's highest atom under the layer alone. Atoms count as bonded within 1.22 times the sum of their covalent radii plus 0.1 Å, and hollows of different stacking aren't told apart. Wavenumbers are with the slab held still, so by the reduced mass the stretch of a bond to one of its atoms is too low, by up to about half where that atom is much the lighter. The layer is held still too, so the stretch of a heavy atom's bond to one of its light atoms can be several times too low. The layer's copies are spectators, and whatever the equation names is added to them. Every structure has that same count, which stay whole on the slab but are arranged anew, and its energy is taken against the layer alone, as its own search arranged it, which needn't be the lowest way. What is added can squeeze the spectators into the rest of a small cell, which can cost more than on a wide face at this coverage. Only a metal atom that is added, bare or in a complex, may bond to spectators, and not if one of its ligands is their like. Any other bond to one counts as another species, and so as another step. Whether such a layer would form, or last at a process's temperature, isn't tested here.", "the_layer_alone_in_rev-vdW-DF2": {"copies_by_their_bonds": {"N to 2 Mo": 3}}, "known_errors": ["Against 9 binding energies of H, O and small molecules on Ru, Rh and Ir, derived from measurements, the mean absolute error was 0.33 eV (29% of the mean size) in rev-vdW-DF2, 0.49 (43%) in r²SCAN+rVV10, 0.33 (29%) in optB88-vdW and 0.29 (25%) in RPBE. In rev-vdW-DF2, all of them were too strong. RPBE's error is mostly that of NH₃ and two alkanes, which it binds too weakly or not at all. In rev-vdW-DF2, 7 differences between them of over 0.2 eV (0.61 on average) were 25% off, and 100% had the right sign. So rev-vdW-DF2 missed our pass mark (0.2 eV and 25%, with differences under 50% off and 85% right in sign). Trends between faces are barely tested. No measured case had a halogen, a precursor or a large ligand, or was on Mo or a compound.", "That check is of clean faces. Among spectators only two values were checked, water's binding among O on Ru and CO's barrier to burning among O on Rh (with 0.44 of a layer, against the measured 0.5), and the mean absolute error was 0.18 eV (20% of the mean size) in rev-vdW-DF2, 0.33 (37%) in r²SCAN+rVV10, 0.18 (21%) in optB88-vdW and 0.27 (30%) in RPBE. These are too few for a pass.", "A lower arrangement may exist. A fragment that is no step's reactant has seldom had such a start.", "Of 161 random states and tops on covered faces, a search twice as long from another seed found one lower by over 0.1 eV for 29 (18%), by 1.12 eV at most, and only a higher one for 25. It found one for 1 of the 2 that had none.", "In 14 random cases with no spin in the narrower cells, VASP's r²SCAN+rVV10 gave the saddles' heights over their two ends within 0.008 eV of this program's on average (1.0% of their mean size), and 0.04 eV at worst."], "search": "The learned potential PET-MAD relaxed 72 starts, and then 32 changes to the lowest. Some were set aside, as it broke up (4 starts). Another learned potential relaxed the lowest again. DFT relaxed 5 of the proposed structures.", "reaction": "2 H2O(g) + CH4(g) → COOH* + 3.5 H2(g)", "its_energy_eV": {"covered": {"rev-vdW-DF2": 0.47, "r²SCAN+rVV10": 0.55, "optB88-vdW": 0.39, "RPBE": 1.47, "range": "1.08 eV, 150% of their mean size (0.16 eV without RPBE)", "signs": "agree"}, "clean": {"rev-vdW-DF2": 0.56, "r²SCAN+rVV10": 0.6, "optB88-vdW": 0.51, "RPBE": 1.54}}, "rise_from_the_clean_face_eV": {"rev-vdW-DF2": -0.09, "r²SCAN+rVV10": -0.05, "optB88-vdW": -0.12, "RPBE": -0.07, "range": "0.07 eV, of values near zero (0.07 eV without RPBE)", "signs": "agree"}, "in_rev-vdW-DF2": {"bonded": "O to 2 Mo; C to 3 Mo", "bonded_on_the_clean_face": "O to 3 Mo; C to 3 Mo", "bonds_to_the_slab_Å": {"O1–Mo(s)": [2.2, 2.21], "C2–Mo(s)": [2.1, 2.62, 2.67]}, "own_bonds_Å": {"O1–C2": 1.34, "C2–O3": 1.37, "O3–H4": 0.98}, "bader_charge_e": -0.95, "bader_charges_e": {"O1": -1.14, "C2": 0.72, "O3": -1.08, "H4": 0.55}, "work_function_eV": {"the_layer_alone": 3.48, "with_it": 3.55}, "wavenumbers_cm-1": "59 154 224 243 347 432 536 654 1001 1106 1272 3560", "to_the_nearest_spectators_Å": ["O3–H(l) 2.69", "H4–H(l) 2.81", "O1–H(l) 3.14"], "structure_Å": "O1 0.00 0.00 1.65; C2 0.01 -1.34 1.66; O3 0.21 -1.81 2.92; H4 0.15 -2.79 2.85; Mo(s) -1.42 0.16 -0.03; Mo(s) 1.36 0.10 -0.07; Mo(s) -0.47 -2.44 -0.08; H(l) 2.79 -1.15 3.25; H(l) 0.05 -5.49 2.10; H(l) 0.61 3.07 1.98"}, "run_times": ["a search for a fragment's layers with the learned potential PET-MAD (136 atoms): 2,316 s on 16 vCPUs (AMD EPYC).", "anneals by molecular dynamics, and relaxations with a learned potential, and not DFT (91 atoms): 99 s on one shared H100.", "relaxations with a learned potential, and not DFT, 2 runs (91 to 95 atoms): 1 to 2 s each on one shared H100.", "rev-vdW-DF2 relaxation of a slab in our DFT code, 9 runs (91 to 95 atoms): 76 to 204 s each on 16 vCPUs (AMD EPYC, Intel Xeon).", "rev-vdW-DF2 single point on a slab in our DFT code, with a search for lower electronic states, 5 runs (91 to 95 atoms): 29 to 574 s each on 16 vCPUs (AMD EPYC, Intel Xeon).", "a search for a fragment's poses with the learned potential PET-MAD (68 atoms): 92 s on 16 vCPUs (AMD EPYC).", "a search for a fragment's poses among spectators with the learned potential PET-MAD (95 atoms): 760 s on 16 vCPUs (Intel Xeon).", "r²SCAN+rVV10 single point on a slab in our DFT code, with a search for lower electronic states, 2 runs (91 to 95 atoms): 306 to 415 s each on 16 vCPUs (Intel Xeon).", "optB88-vdW single point on a slab in our DFT code, with a search for lower electronic states, 2 runs (91 to 95 atoms): 74 to 137 s each on 16 vCPUs (Intel Xeon).", "RPBE single point on a slab in our DFT code, with a search for lower electronic states, 2 runs (91 to 95 atoms): 36 to 110 s each on 16 vCPUs (AMD EPYC, Intel Xeon).", "rev-vdW-DF2 force constants of an adsorbate by finite differences in our DFT code (95 atoms): 530 s on 16 vCPUs (Intel Xeon)."]}